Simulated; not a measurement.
{"formula": "Ba5Sr2Au2", "space_group": "P-3m1", "property": "relaxed structure and formation energy", "method": {"name": "r²SCAN", "program": "dft", "known_error": "On alloys and other crystals with few anions or none in our tests, it missed measured formation enthalpies by 0.05 eV per atom and volumes by 1.5% on average. Its competing phases and elements may have used any of our builds. Put on one zero, their energies agreed within 0.13 meV per atom in nine of ten, but about one magnetic run in fifty ended in another state."}, "notes": ["A learned potential took the relaxation's first steps, and DFT finished it. No distortion of lower symmetry was looked for, except any that an order of spins or orbitals brings, so the crystal may be unstable against one.", "The values with spin–orbit coupling rest on a further run, with no atom moved and the spins started along c. All the others leave it out.", "The hull is built from a list of measured and predicted phases of these elements, in the same method. Most of those were relaxed by a learned potential and then loosely by DFT, which in a few left the potential's cell as it was.", "In our tests the cohesive energies of 22 transition metals missed by 0.4 eV per atom on average, and a compound carries its elements' errors in proportion.", "The states at the Fermi level are averaged over about 0.1 eV.", "A label such as Ba1 counts that element's sites, in the structure's order.", "The formation energy is relative to bcc Ba, fcc Sr (ferromagnetic in r²SCAN, unlike the real metal; the moments lower that metal by about 8 meV per Sr atom) and fcc Au.", "Our list of phases has no other structure of this formula, so none was compared."], "caution": "Some of these results are doubtful; see the notes after them.", "values": {"formation_energy_eV_per_atom": -0.347, "energy_above_hull_meV_per_atom": 49, "cohesive_energy_eV_per_atom": 2.64, "band_gap_eV": 0.0, "states_at_fermi_level_per_eV_per_atom": 0.97, "unenhanced_sommerfeld_coefficient_mJ_per_K2_per_mol_of_atoms": 2.29, "density_g_per_cm3": 4.35, "volume_Å3_per_atom": 53.25, "magnetic_order": "antiferromagnetic", "kind_of_order_is_decided_in_this_method": true, "net_moment_μB_per_formula_unit": 0.0, "formation_energy_with_spin_orbit_eV_per_atom": -0.34, "band_gap_with_spin_orbit_eV": 0.0, "states_at_fermi_level_with_spin_orbit_per_eV_per_atom": 1.0, "dimensions_of_bonding": 3, "is_polar": false, "nearest_neighbours_Å": {"Ba–Au": 3.25, "Ba–Sr": 4.45}, "neighbours": {"Ba1": "6 Au at 3.33 Å [octahedron]", "Ba2": "3 Au at 3.25 Å and 3 Sr at 4.58 Å", "Ba3": "3 Sr at 4.45 Å and 9 Ba (3 at 4.57 and 6 at 4.61 Å) [cuboctahedron]", "Sr": "6 Ba (3 at 4.45 and 3 at 4.58 Å) and 6 Sr at 4.61 Å [cuboctahedron]", "Au": "6 Ba (3 at 3.25 and 3 at 3.33 Å) [octahedron]"}, "lowest_mixture_of_other_formulas": [{"formula": "Ba3Au", "space_group": "P6_322", "share_of_atoms": 0.546, "formation_energy_eV_per_atom": -0.436, "structure_is_from": "our own calculations"}, {"formula": "Sr7Au3", "space_group": "P6_3mc", "share_of_atoms": 0.285, "formation_energy_eV_per_atom": -0.537, "structure_is_from": "the Materials Project"}, {"formula": "Ba13Sr2", "space_group": "P-1", "share_of_atoms": 0.168, "formation_energy_eV_per_atom": -0.022, "structure_is_from": "Alexandria"}], "energy_above_that_mixture_meV_per_atom": 49}, "structure": {"cell": {"a": 4.613, "c": 25.999}, "sites": [["Ba", "1a", 0, 0, 0], ["Ba", "2d", "1/3", "2/3", 0.1481], ["Ba", "2d", "1/3", "2/3", 0.5714], ["Sr", "2c", 0, 0, 0.2913], ["Au", "2d", "1/3", "2/3", 0.9234]], "relaxed_in": "r²SCAN", "before_relaxation": {"source": "a calculated one from the Alexandria database", "space_group": "P-3m1", "cell": {"a": 4.575, "c": 26.019}, "sites": [["Ba", "1a", 0, 0, 0], ["Ba", "2d", "1/3", "2/3", 0.1527], ["Ba", "2d", "1/3", "2/3", 0.5708], ["Sr", "2c", 0, 0, 0.2943], ["Au", "2d", "1/3", "2/3", 0.9207]]}}, "notes_on_the_results": {"notes": ["Only some starts reach its moments, and DFT often gives such a metal moments that the real one lacks, so this one's may not be real."]}, "run_times": {"relaxation_and_ground_state": ["The learned potential PET-MAD, first guess at the structure, which DFT may not use (9 atoms): 18 s on 4 vCPUs (AMD EPYC).", "r²SCAN single point, 6 runs (9 atoms): from 22 s (144 k-points, light settings) to 2.8 min (144 k-points, spin-polarised, light settings) on 4 vCPUs (Intel Xeon), summing to 8.8 min.", "r²SCAN single point, 6 runs (18 atoms, spin-polarised, light settings): from 50 s (64 k-points) to 5.3 min (72 k-points) on 16 vCPUs (Intel Xeon), summing to 12 min.", "r²SCAN relaxation, 6 runs: from 15 s (9 atoms, 144 k-points, 5 steps) to 93 s (9 atoms, 242 k-points, spin-polarised, 5 steps) on 16 vCPUs, summing to 5.7 min.", "r²SCAN single point with band energies (18 atoms, 121 k-points, bands at 37 k-points, spin-polarised): 2.2 min on 16 vCPUs (Intel Xeon).", "r²SCAN single point with density of states (18 atoms, 49 k-points, 392-point k-mesh for the density of states, spin-polarised): 90 s on 16 vCPUs (Intel Xeon).", "r²SCAN+SOC single point with density of states (18 atoms, 49 k-points, 392-point k-mesh for the density of states): 4.7 min on 16 vCPUs (Intel Xeon).", "Together these used 7.5 vCPU-hours."]}}